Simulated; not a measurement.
{"formula": "Cu2SiS3", "space_group": "Cc", "property": "spin–orbit splittings at the band edges", "method": {"name": "r²SCAN with spin–orbit coupling", "program": "dft", "known_error": "In our tests on 11 semiconductors with no atom heavier than tellurium, r²SCAN's split-off energies were typically 5% under the measured ones (in Carrier and Wei, arXiv:cond-mat/0403409), while its gaps are usually too narrow, and its spin splittings have had only one test against measurement (Sakano et al., arXiv:1205.3005)."}, "notes": ["The bands, and so the gap, were made self-consistent with spin–orbit coupling, with no atom moved.", "The remaining notes are on the crystal's structure and ground state.", "A crystal with this formula and space group has been made, but this one began from another, predicted structure, and needn't have the same arrangement of atoms.", "r²SCAN puts Cu's and Ag's filled d levels too high, so such a compound's gap is typically 0.6 to 1.1 eV too narrow, and can close."], "caution": "The crystal's structure or ground state is in some doubt; see the notes after the results.", "values": {"r²SCAN_gap_without_the_coupling_eV": 1.61, "r²SCAN_gap_with_the_coupling_eV": 1.61, "valence_top_at": "Γ", "conduction_bottom_at": "Γ", "valence_spin_splitting_meV": 0, "valence_spin_splitting_coefficient_α_eV_Å": 0.06, "conduction_spin_splitting_meV": 0, "conduction_spin_splitting_coefficient_α_eV_Å": "under 0.05"}, "measured": ["Measured: band gap 2.56 eV (powder)."], "structure": {"cell": {"a": 6.308, "b": 11.103, "c": 6.289, "beta": 71.7}, "sites": [["Cu", "4a", -0.0003, 0.0874, -0.0027], ["Cu", "4a", 0, 0.2549, 0.5], ["Si", "4a", 0.0215, 0.4152, 0.9771], ["S", "4a", 0.3716, 0.4158, 0.8803], ["S", "4a", 0.3868, 0.0757, 0.8526], ["S", "4a", 0.3821, 0.2387, 0.3797]], "relaxed_in": "r²SCAN", "starting_structure": "a calculated one from the Open Quantum Materials Database"}, "ground_state": {"method": "r²SCAN", "program": "dft", "energy_above_hull_meV_per_atom": 6, "magnetic_order": "none"}, "notes_on_the_results": {"notes": ["Without the coupling, the valence edge at Γ has three levels within 163 meV. With it, the second pair of levels there lies 128 meV lower than the first, and the third 178 meV lower. The closest fit to one threefold level has a split-off energy of 59 meV. That doesn't count as a value, since unrelated levels can fit an energy so far under their spread by chance.", "Without the coupling, the conduction edge isn't a threefold level that lies clear of the other bands, so it gets no split-off energy.", "Spins at the valence edge: the band's two branches lie within 1 meV of each other. Near Γ they part by 2αk, with a linear coefficient α of 0.06 eV Å roughly across [2 0 −3] and next to nothing along it. The spins mix Rashba's pattern with Dresselhaus's. Their component along any one axis makes up at most 62% of their squared length, with each direction of k weighted by its splitting squared. By the same measure, Rashba's pattern makes up 52%.", "Spins at the conduction edge: the band's two branches lie within 1 meV of each other. Near Γ they have no splitting that is linear in k, or one with a coefficient under 0.05 eV Å.", "The remaining notes are on the crystal's structure and ground state.", "The crystal's relaxation moved far from the starting structure."]}, "run_times": {"this_property": ["r²SCAN+SOC single point with band energies (12 atoms, 45 k-points, with a search for the band edges over many further k-points): 30 s on 16 vCPUs (AMD EPYC)."]}}